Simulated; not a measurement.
{"formula": "Cu6As4S9", "space_group": "P1", "property": "point defect", "of": {"defect": "Fe on As's site", "site": ["As", "1a", 0.8713, 0.2854, 0.3738]}, "method": {"name": "r²SCAN supercell at one k-point, searched from several starting structures in PBEsol, corrected for its size, and set against HSE06's band edges", "program": "VASP 6.6.1, with our DFT code for the band edges and the permittivity, and pydefect 0.10.1 for the correction", "known_error": "Twenty-nine levels of Ti to Cu, nearly all in tetrahedral semiconductors, were 0.2 eV from measured ones on average, but both in gaps of over 3.5 eV were 0.8 too high; formation energies were 0.5 eV off for Schottky and Frenkel pairs, nearly all in halides, and a like calculation of neutral oxygen vacancies was 0.8 eV off."}, "notes": ["Only the nearest neighbours are listed, so longer bonds may be left out.", "The remaining notes are on the crystal's structure and ground state.", "r²SCAN puts Cu's and Ag's filled d levels too high, so such a compound's gap is typically 0.6 to 1.1 eV too narrow, and can close."], "caution": "Some of these results are doubtful; see the notes after them.", "structure": {"cell": {"a": 9.078, "b": 9.07, "c": 9.829, "alpha": 90.11, "beta": 107.75, "gamma": 109.44}, "sites": [["Cu", "1a", 0, 0, 0], ["Cu", "1a", 0.0441, 0.3502, 0.8063], ["Cu", "1a", 0.1327, 0.0503, 0.3971], ["Cu", "1a", 0.3369, 0.4508, 0.5994], ["Cu", "1a", 0.378, 0.7764, 0.4043], ["Cu", "1a", 0.4468, 0.143, 0.1904], ["Cu", "1a", 0.4979, 0.4978, 0.9969], ["Cu", "1a", 0.5759, 0.1692, 0.6014], ["Cu", "1a", 0.647, 0.5259, 0.3848], ["Cu", "1a", 0.6911, 0.9051, 0.1918], ["Cu", "1a", 0.8043, 0.5962, 0.8066], ["Cu", "1a", 0.8518, 0.9369, 0.6099], ["As", "1a", 0.091, 0.6983, 0.6134], ["As", "1a", 0.1764, 0.3894, 0.2177], ["As", "1a", 0.2558, 0.7536, 0.999], ["As", "1a", 0.2811, 0.0657, 0.7817], ["As", "1a", 0.5095, 0.8319, 0.7843], ["As", "1a", 0.756, 0.2549, 1.0007], ["As", "1a", 0.8713, 0.2854, 0.3738], ["As", "1a", 0.9286, 0.6106, 0.2052], ["S", "1a", 0.054, 0.1022, 0.8004], ["S", "1a", 0.0816, 0.4387, 0.5982], ["S", "1a", 0.1313, 0.7963, 0.3941], ["S", "1a", 0.2015, 0.1509, 0.2019], ["S", "1a", 0.2493, 0.4914, 1.0094], ["S", "1a", 0.3359, 0.1976, 0.6002], ["S", "1a", 0.4014, 0.5328, 0.3963], ["S", "1a", 0.4363, 0.8856, 0.2058], ["S", "1a", 0.4889, 0.2433, 0.9887], ["S", "1a", 0.549, 0.5988, 0.7955], ["S", "1a", 0.5932, 0.9258, 0.5995], ["S", "1a", 0.6343, 0.2735, 0.4048], ["S", "1a", 0.6999, 0.6543, 0.1972], ["S", "1a", 0.7409, 0.9893, 0.9866], ["S", "1a", 0.7831, 0.3352, 0.7942], ["S", "1a", 0.8367, 0.6815, 0.5946], ["S", "1a", 0.8799, 0.0429, 0.4027], ["S", "1a", 0.9964, 0.7473, 0.0107]], "relaxed_in": "r²SCAN", "starting_structure": "a measured one from the Crystallography Open Database"}, "values": {"host_band_gap_eV": 1.11, "stable_charges": [0, -1, -2], "further_charges_may_be_stable": true, "transition_levels": [{"charges": "0/-1", "above_valence_band_eV": null, "below_conduction_band_eV": null}, {"charges": "-1/-2", "above_valence_band_eV": 0.82, "below_conduction_band_eV": 0.29}], "formation_energy_with_fermi_level_at_valence_band_top_eV": {"0": null, "-1": 1.48, "-2": 2.29, "-3": 3.77}, "formation_energy_with_fermi_level_in_mid_gap_eV": 0.92, "growth_for_these_energies": {"favours_the_defect": "most", "chemical_potentials_from_elements_at_0_K_eV": {"Fe": -1.04, "As": 0.0}, "in_equilibrium_with": ["the phases into which the crystal would decompose, in its place", "elemental As", "solid As₄S₄ from the Materials Project", "solid Cu₉As₄S₁₂ (structure by analogy)", "solid CuFeS₂ from the Materials Project"]}, "unpaired_electrons": {"-1": 4, "-2": 3}, "capture_of_a_carrier": {"charge_before": -2, "captures": "hole", "zero_phonon_line_eV": 0.82, "relaxation_energy_eV": 0.19, "mean_phonon_energy_meV": 18, "huang_rhys_factor": 10.9, "classical_barrier_to_nonradiative_capture_eV": 0.51, "emission_peak_if_radiative_eV": 0.63, "emission_width_at_300_K_eV": 0.24}}, "ground_state": {"method": "r²SCAN", "program": "our DFT code", "energy_above_hull_meV_per_atom": 32, "magnetic_order": "none"}, "notes_on_the_results": {"notes": ["Charges from +1 to −3 were calculated, in a supercell of 76 atoms whose images lie 10.5 Å apart. There, at one mean-value k-point, away from Γ, VASP relaxed 29 defect structures with PBEsol, and then, with r²SCAN, the best at each charge that the defect held. A relaxation stops, often at its first step in the second functional, once it is predicted to gain under 4 meV more in the first or 8 meV in the second, and that gain is counted. One that runs out of steps may have up to 50 meV left. The size correction (after Kumagai and Oba) uses a static permittivity of 13.0 to 15.3 by axis, from our DFT code's perturbation theory with r²SCAN. That functional gives this crystal a direct gap of only 0.52 eV, so the permittivity is a rough one, from a coarse k-mesh that avoids the points of high symmetry. Of three sites it is on the one that is lowest at a charge of −1, by 0.21 and 0.82 eV in PBEsol. Its other charges were started only there, and on another site its levels may differ. Of the eight sites that As has, only three were calculated.", "Aligned by the mean electrostatic potential, HSE06's valence-band top lies 0.54 eV below r²SCAN's, and its conduction-band bottom 0.07 eV above r²SCAN's, whose gap is 0.50 eV with the supercell's settings. Unless it is said below, a deep level stays put while those edges move, so its depth changes by that edge's shift.", "The level (0/−1) isn't given: a further hole may well be held like the one before it, but this method can't show how deeply. It isn't known whether the defect can turn positive.", "At a charge of −1, with four unpaired electrons and 80% of the atoms' spin on one Fe, it has 3 S at 2.17 to 2.29 Å, where As had 3 S at 2.23 to 2.47 Å, and lies 0.4 Å off the site. At a charge of −2, with three unpaired electrons and 80% of the atoms' spin on one Fe, it has 3 S at 2.19 to 2.31 Å and 1 As at 2.47 Å, where As had 3 S at 2.23 to 2.47 Å, and lies 0.4 Å off the site, and one As atom has moved 0.8 Å towards the defect's site.", "At a charge of −3 it or the atoms near it can rearrange, but the best such structure that was found misses being stable by 0.37 eV where it comes nearest: it has 3 S at 2.09 to 2.17 Å and 1 As at 2.35 Å, where As had 3 S at 2.23 to 2.47 Å, and lies 0.4 Å off the site, and one As atom has moved 0.9 Å towards the defect's site.", "These energies put the crystal 32 meV per atom above its competing phases of other formulas, so it is taken as level with them, which narrows the chemical potentials' range or fixes them.", "At a charge of −2 the defect can capture a hole from the valence-band top, which frees 0.82 eV. The atoms then move, by 2.7 amu^½ Å in mass-weighted distance, and give 0.19 eV to phonons, so the emission peaks at 0.63 eV. Of that relaxation, 0.04 eV is the correction for the cell's size, mostly for the ions' polarisation beyond it. The motion and its forces are only those within the cell. By the forces that set off that motion, the phonons' mean energy is 18 meV, and so the Huang–Rhys factor is 11. That makes the band 0.14 eV wide at half its height in the cold, and 0.24 eV at 300 K. The two states' parabolas cross 0.51 eV up, which is the classical barrier to capture without light. Any error in HSE06's gap passes into these energies. Stiff modes rule the phonons' mean energy, so the Huang–Rhys factor is a lower bound. This isn't the light of a transition within Fe's own d or f shells, which wasn't calculated. In our tests in GaN, this method's emission peaks were 0.15 to 0.9 eV too low.", "Where Fe has a partly filled d or f shell, its levels are less sure, since r²SCAN misplaces such a shell. That near the conduction-band bottom, and at so high a charge, (−1/−2) may not lie in the gap at all, given the error of the correction for the cell's size.", "These further numbers aren't settled. By r²SCAN's own states, at +1, 0, −1, −2 and −3, (0/−1) lies 0.02 eV inside the valence band. A carrier in a wide orbital is counted from its band edge there, and moves with it from r²SCAN to HSE06. The energy of so spread a hole depends on the cell. At its one k-point, the perfect crystal's highest filled level lies 0.21 eV below the valence-band top.", "These numbers aren't settled, and are only for information. With the Fermi level at the valence-band top, the formation energy came out at 1.44 eV or less at a charge of 0. A bound isn't a run's energy, but that of the next charge with a weakly bound carrier added.", "With the Fermi level at the valence-band top, the formation energy is 1.76 eV at a charge of +1. By these runs that charge is never stable, and in a larger cell the defect may not keep it."]}, "run_times": {"this_property": ["Our DFT code, r²SCAN single point (38 atoms, 18 k-points): 11 s on 16 vCPUs (AMD EPYC).", "Our DFT code, HSE06 single point with band energies (38 atoms, 12 k-points, bands at 3 k-points): 6.2 min on 32 vCPUs (AMD EPYC).", "Our DFT code, r²SCAN single point with band energies (38 atoms, 36 k-points, bands at 4 k-points): 49 s on 16 vCPUs (AMD EPYC).", "Our DFT code, r²SCAN DFPT permittivity and Born charges with their ground state (38 atoms, 12 k-points): 25 min on 16 vCPUs (AMD EPYC).", "Our DFT code, r²SCAN DFPT Γ-point phonons with their ground state (38 atoms, 12 k-points): 8.3 min on 16 vCPUs (AMD EPYC).", "pydefect, finite-size charge corrections, 36 runs: 2 to 3 s each on 4 vCPUs, summing to 80 s.", "Its runs, timed or not, include those on the perfect crystal, and any on an element, but not those behind its hull of competing phases."]}}